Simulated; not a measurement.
{"formula": "Ca2La3Bi3", "space_group": "P6_3/mcm", "property": "magnetic moments under pressure", "method": {"name": "r²SCAN+rVV10, from cells of slightly less and more volume with the shape and atoms relaxed, at 0 K", "program": "dft", "known_error": "In our tests of r²SCAN on three strongly magnetic metals, the net moment's fall with pressure was within 12% of the measured one in two of them, but three times too small in YFe₂, and in 29 crystals whose d ln m/d ln V was 1 or more, another meta-GGA found no magnetic order in half, and typically differed by a factor of two in the rest."}, "notes": ["The values leave out spin–orbit coupling.", "The remaining notes are on the crystal's structure and ground state.", "r²SCAN+rVV10 can give a metal moments that are too large, or that the real one lacks, and can choose the wrong order."], "values": {"log_moment_slope_with_log_volume": 0.73, "hydrostatic_bulk_modulus_GPa": 46.3}, "structure": {"cell": {"a": 9.479, "c": 6.794}, "sites": [["Ca", "4d", "1/3", "2/3", 0], ["La", "6g", 0.2467, 0, 0.25], ["Bi", "6g", 0.6067, 0, 0.25]], "relaxed_in": "r²SCAN+rVV10", "starting_structure": "a calculated one from the Alexandria database"}, "ground_state": {"method": "r²SCAN+rVV10", "program": "dft", "energy_above_hull_meV_per_atom": 56, "magnetic_order": "ferromagnetic"}, "notes_on_the_results": {"notes": ["With 2% less and more volume (steps of 0.02 in ln V), and the shape and atoms relaxed, in the same magnetic order, the pressure changes by +0.96 and −0.89 GPa, which is a bulk modulus of 46.3 GPa. Each 1% of volume changes a by 0.29% and c by 0.43%.", "The integral of the spin density's size, which is 0.26 μB per atom, changes by −1.45% when squeezed and by +1.48% when stretched, so d ln m/d ln V is 0.73. The net moment changes by −0.021 and +0.021 μB per formula unit."]}, "run_times": {"this_property": ["r²SCAN+rVV10 relaxation in a fixed cell, 5 runs (16 atoms, 216 k-points, spin-polarised): from 45 s (1 step) to 2.1 min (3 steps) on 16 vCPUs (Intel Xeon), summing to 8.1 min."]}}